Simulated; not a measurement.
{"formula": "GaAs", "space_group": "P6_3mc", "property": "Raman spectrum", "method": {"name": "harmonic modes at Γ, from force constants, Born charges and Raman tensors by perturbation theory in r²SCAN, with Placzek's formula for a powder's areas at 532 nm and 300 K, off resonance", "program": "The DFT code, with our own scripts for the modes, their symmetries and their areas", "known_error": "In our tests on 40 insulators, half of 110 measured Raman lines were met within 1.4%, and nine in ten within 7%; the line of largest area was the one that is measured strongest in 8 of 10 crystals (whose spectra we took from memory), and no efficiency was set against a measured one."}, "notes": ["Strongest means of largest area. Widths aren't calculated, and a narrow line may stand taller.", "Only a few kinds of bond are examined in naming a mode's motion, so it may also stretch others."], "caution": "Some of these results are doubtful; see the notes after them.", "values": {"lines_allowed_by_symmetry": 4, "strongest_line_cm-1": 253, "strongest_line_percent_of_area": 60, "strongest_line_efficiency_1e-9_per_cm_per_sr": 1700, "total_efficiency_1e-9_per_cm_per_sr": 2800, "lines": [{"frequency_cm-1": 61, "symmetry": "E2", "area_percent_of_strongest": 5, "kinetic_energy_and_motion": "Ga 51%, As 49%"}, {"frequency_cm-1": 253, "symmetry": "E2", "area_percent_of_strongest": 100, "kinetic_energy_and_motion": "As 51%, Ga 49%; stretches Ga–As"}, {"frequency_cm-1": 264, "symmetry": "A1", "area_percent_of_strongest": 42, "kinetic_energy_and_motion": "Ga 52%, As 48%; stretches Ga–As"}, {"frequency_cm-1": 266, "symmetry": "E1", "area_percent_of_strongest": 20, "kinetic_energy_and_motion": "Ga 52%, As 48%; stretches Ga–As"}], "optical_modes_by_where_symmetry_allows_them": {"Raman": "2E2", "Raman and infrared": "A1 + E1", "neither Raman nor infrared": "2B1"}, "mean_electronic_permittivity": 11.08}, "measured": ["Measured on GaAs (phase not stated): electronic permittivity 10.494 (single crystal, 87 K, infrared optical measurement).", "Measured on GaAs (F-43m): electronic permittivity 10.9 (300 K).", "Measured on GaAs (cubic, F-43m): electronic permittivity 10.89."], "structure": {"cell": {"a": 3.994, "c": 6.587}, "sites": [["Ga", "2b", "1/3", "2/3", 0], ["As", "2b", "1/3", "2/3", 0.3739]], "relaxed_in": "r²SCAN", "starting_structure": "a calculated one from the Open Quantum Materials Database"}, "ground_state": {"method": "r²SCAN", "program": "dft", "energy_above_hull_meV_per_atom": 11, "magnetic_order": "none"}, "notes_on_the_results": {"notes": ["With a least direct gap of only 0.97 eV in r²SCAN, the Raman strengths are rough, and in our test a gap of 1.2 eV gave ZnO the wrong strongest line. They grow fast as a gap narrows, so any error in the gap shows in them, and a laser of 2.33 eV that is near the real gap, or above it, gives other strengths, by resonance.", "Polar modes are given at their transverse frequencies, with only the Raman area that is scattered within about 15 cm⁻¹ of those. Their longitudinal and oblique waves scatter at other frequencies, up to 287 cm⁻¹, and are left out of the lines, the total and the shares.", "A separate calculation of its harmonic spectrum, by frozen waves, found no imaginary mode at its own wavevectors.", "The remaining notes are on the crystal's structure and ground state.", "The crystal lies 11 meV per atom above another structure of this formula, a measured one (COD 9008845) in space group F-43m.", "At its size, the gap in r²SCAN is typically 20 to 40% too narrow, by our tests, and can be under half the real one."]}, "run_times": {"this_property": ["r²SCAN DFPT Γ-point phonons, permittivity and Born charges with their ground state (4 atoms, 320 k-points, 1,152-point k-mesh for the density and further k-points of its own for the field's response): 88 s on 4 vCPUs (AMD EPYC).", "r²SCAN DFPT Raman tensors and χ⁽²⁾ with their ground state (4 atoms, 144 k-points, 1,152-point k-mesh for the density and further k-points of its own for the field's response): 2.8 min on 16 vCPUs (AMD EPYC).", "Together these used 51 vCPU-minutes."]}}